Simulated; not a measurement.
{"formula": "Al2SiO5", "space_group": "P-1", "property": "doping limits", "method": {"name": "r²SCAN supercells of the charged native defects, at one k-point, corrected for their size, and set against HSE06's band edges, with the energies of some that come near setting a limit from a larger supercell of 224 atoms", "program": "VASP 6.6.1, with our DFT code for the band edges and the permittivity, and pydefect 0.10.1 for the correction", "known_error": "Where two crystals' limits differed by 0.75 eV or more, the one with the lower value had reached the higher measured carrier density in 26 of 26 p-type pairs, mostly against three oxides, and 36 of 47 n-type ones, and in wide gaps the limits can be too hopeful by 0.7 eV or more."}, "notes": ["A limit is the Fermi level at which the first of these native defects costs nothing, and says nothing of whether a dopant dissolves or is shallow.", "The remaining notes are on the crystal's structure and ground state.", "The gap in r²SCAN is typically 20 to 30% too narrow, by our tests."], "caution": "Some of these results are doubtful; see the notes after them.", "values": {"host_band_gap_eV": 7.7, "p_type_limit_above_valence_band_eV": 1.37, "n_type_limit_below_conduction_band_eV": 2.35, "growth_for_these_limits": "the best for each doping", "are_only_lower_bounds": true}, "structure": {"cell": {"a": 5.572, "b": 7.126, "c": 7.851, "alpha": 74, "beta": 89.98, "gamma": 78.88}, "sites": [["Al", "2i", 0.042, 0.3246, 0.296], ["Al", "2i", 0.1405, 0.9004, 0.3864], ["Al", "2i", 0.3357, 0.1115, 0.083], ["Al", "2i", 0.4504, 0.7028, 0.6988], ["Si", "2i", 0.2065, 0.7037, 0.065], ["Si", "2i", 0.3106, 0.2912, 0.6684], ["O", "2i", 0.0344, 0.2911, 0.0533], ["O", "2i", 0.0711, 0.2823, 0.5547], ["O", "2i", 0.1392, 0.8785, 0.6307], ["O", "2i", 0.1669, 0.8914, 0.1524], ["O", "2i", 0.2558, 0.4983, 0.2309], ["O", "2i", 0.2555, 0.501, 0.7249], ["O", "2i", 0.3192, 0.1223, 0.3151], ["O", "2i", 0.3711, 0.1094, 0.8532], ["O", "2i", 0.4352, 0.7167, 0.9354], ["O", "2i", 0.4549, 0.7249, 0.4546]], "relaxed_in": "r²SCAN", "starting_structure": "a measured one from the Crystallography Open Database"}, "ground_state": {"method": "r²SCAN", "program": "our DFT code", "energy_above_hull_meV_per_atom": 0, "magnetic_order": "none"}, "notes_on_the_results": {"notes": ["The limits are from vacancies of Al, Si and O; the vacancy of a whole SiO₄ ion; interstitial Al, Si and O; the antisites O on Al, O on Si, Al on O, Si on O, Si on Al and Al on Si. Of the sites of Al and O, only three each were calculated. Net charges are in brackets, with any spin. With its electrons paired, each is taken at its usual charges, or, if it has none, at growing charges of both signs, up to one that is too great for it, and beyond 4 only as far as its ions' full charges lead. Unpaired electrons are tried where one of those states has a level for them. A listed state needn't be the defect's stable one anywhere in the gap, and at a high charge may include carriers that the host traps beside it. No molecular ion was calculated as an interstitial. The supercell has 96 atoms, and its images lie 9.6 Å apart. There, at one mean-value k-point, away from Γ, VASP relaxed 250 defect structures with PBEsol, and then, with r²SCAN, each defect's best at each charge that it held. A relaxation stops, often at its first step in the second functional, once it is predicted to gain under 4 meV more in the first or 8 meV in the second, and that gain is counted. One that runs out of steps may have up to 50 meV left. The size correction (after Kumagai and Oba) uses a static permittivity of 7.7 to 8.3 by axis.", "Aligned by the mean electrostatic potential, HSE06's valence-band top lies 0.93 eV below r²SCAN's, and its conduction-band bottom 0.14 eV above r²SCAN's, whose gap is 6.63 eV with the supercell's settings. The chemical potentials are bounded by the crystal's competing phases, calculated in our DFT code with r²SCAN at 0 K, and by O₂ at 1000 K and 1 bar, with free energies from CODATA and the NIST-JANAF tables. Any lower form of its own formula is ignored.", "With r²SCAN, VASP also relaxed the defects that come within 0.2 eV of setting a limit in a larger supercell, of 224 atoms whose images lie 13.2 Å apart, and corrected them likewise. That changed their energies by 0.00 eV for Si on Al (+) and +0.01 eV for Al on Si (−). The results include those changes, while the structures and the other defects' energies are the first cell's. The first cell alone gave a p-type limit of 1.37 eV and an n-type limit of 2.36 eV. In our tests, doubling the cell once more moved such defects' pinning levels by 0.03 eV on average, either way, and by 0.16 at most.", "p-type limit: 1.37 eV, counted from the valence-band top into the gap. With the Fermi level there, Si on Al (+) costs nothing. This is in the growth that favours p-type doping most, with chemical potentials, counted from the elements at 0 K, of −6.62 eV for Al, −6.91 eV for Si and −1.10 eV for O, in equilibrium with O₂ gas at 1000 K and 1 bar and solid Al₂O₃ from the Materials Project.", "In that growth, with the Fermi level at the valence-band top, the formation energies, in the order in which the donors would pin it, are −1.37 eV for Si on Al (+), −2.55 eV for interstitial Al (3+), −2.98 eV for the SiO₄ vacancy (4+), −2.77 eV for interstitial Si (4+), −1.02 eV for the O vacancy (2+), −0.26 eV for Si on O (6+), 0.31 eV for Al on O (5+), 1.46 eV for Si on O (5+, spin 1/2), 0.92 eV for the SiO₄ vacancy (3+, spin 1/2), 1.59 eV for Al on O (4+, spin 1/2), 1.89 eV for interstitial Si (3+, spin 1/2), 2.62 eV for Si on O (4+), 2.90 eV for Al on O (3+), 3.02 eV for interstitial Al (2+, spin 1/2), 5.90 eV for Si on O (3+, spin 1/2), 6.29 eV for O on Si (3+, spin 1/2), 6.65 eV for O on Si (2+), 3.44 eV for the O vacancy (+, spin 1/2), 7.79 eV for Al on O (2+, spin 1/2), 9.03 eV for Si on O (2+), 7.12 eV for O on Al (+, spin 1), 7.93 eV for O on Si (+, spin 1/2), 12.09 eV for Al on O (+) and 13.29 eV for Si on O (+, spin 1/2). Si on Al (+) has 6 O at 1.77 to 1.89 Å, where Al had 6 O at 1.85 to 1.99 Å.", "n-type limit: 2.35 eV, counted from the conduction-band bottom into the gap. With the Fermi level there, Al on Si (−) costs nothing. This is in the growth that favours n-type doping most, with chemical potentials, counted from the elements at 0 K, of −1.50 eV for Al, 0.00 eV for Si and −4.53 eV for O, in equilibrium with elemental Si and solid SiO₂ from the Materials Project.", "In that growth, with the Fermi level at the conduction-band bottom, the formation energies, in the order in which the acceptors would pin it, are −2.35 eV for Al on Si (−), −4.58 eV for the Al vacancy (3−), −1.88 eV for the Si vacancy (4−), −1.96 eV for O on Al (5−), −0.07 eV for interstitial O (2−), 0.32 eV for O on Si (5−, spin 1/2), 0.13 eV for the Al vacancy (2−, spin 1/2), 1.09 eV for O on Si (6−), 0.92 eV for O on Al (4−, spin 1/2), 2.89 eV for O on Al (3−), 4.23 eV for Si on O (4−), 4.66 eV for Si on O (3−, spin 1/2), 6.24 eV for O on Si (4−), 4.11 eV for Si on O (2−), 7.86 eV for O on Si (3−, spin 1/2), 7.88 eV for Al on O (3−), 6.92 eV for O on Al (2−, spin 1/2), 8.00 eV for Al on O (2−, spin 1/2), 4.40 eV for interstitial O (−, spin 1/2), 10.54 eV for O on Si (2−), 5.59 eV for Si on O (−, spin 1/2), 8.51 eV for Al on O (−), 11.58 eV for O on Al (−) and 14.19 eV for O on Si (−, spin 1/2). Where a defect costs more at a greater charge, by these energies it never takes that charge with the Fermi level in the gap. For the Si vacancy (3−) and a lower form of O on Si (6−) there is only a rough estimate from PBEsol, by which each would pin the Fermi level later. Al on Si (−) has 4 O at 1.74 Å, where Si had 4 O at 1.64 Å.", "HSE06 often falls short in a gap this wide. DD-RSH-CAM, a hybrid whose exact exchange follows the crystal's screening in r²SCAN, puts the band edges 9.9 eV apart, by our DFT code and without spin–orbit coupling. In oxides that is often 0.5 eV or more too wide. With its edges in place of HSE06's, the same defects would give a p-type limit of 3.00 eV and an n-type limit of 2.96 eV. That can't be trusted across so large a difference, but the limits from HSE06 are probably too hopeful.", "O on Al (3+), O on Al (2+) and O on Si (4+) are left out, since each doesn't hold that charge here, and takes electrons from the valence band or from distant atoms. Whether a defect holds a charge was tested only in PBEsol or r²SCAN, so a state that is left out might be held with the Fermi level between r²SCAN's band edge and HSE06's. One of the runs for each of O on Al (+, spin 1), O on Si (2+), O on Al (−), O on Al (5−) and O on Si (4−) gave no usable energy, so a cheaper form may have been missed."]}, "run_times": {"this_property": ["Our DFT code, r²SCAN single point (32 atoms, 36 k-points): 6 s on 16 vCPUs (AMD EPYC).", "Our DFT code, HSE06 single point with band energies (32 atoms, 24 k-points, bands at 5 k-points): 2.2 min on 16 vCPUs (AMD EPYC).", "Our DFT code, r²SCAN single point with band energies (32 atoms, 72 k-points, bands at 4 k-points): 13 s on 16 vCPUs (AMD EPYC).", "Our DFT code, r²SCAN DFPT Γ-point phonons, permittivity and Born charges with their ground state (32 atoms, 36 k-points, further k-points of its own for the field's response): 88 s on 16 vCPUs (AMD EPYC).", "pydefect, finite-size charge corrections, 296 runs: 2 to 5 s each on 4 vCPUs, summing to 14 min.", "Our DFT code, r²SCAN DFPT permittivity and Born charges with their ground state (32 atoms, 36 k-points, further k-points of its own for the field's response): 20 s on 16 vCPUs (AMD EPYC).", "Our DFT code, RPA@r²SCAN dielectric matrix at one q-point with its ground state (32 atoms, 2 k-points, 1,225 empty bands, 150 eV screening cutoff): 26 s on 16 vCPUs (AMD EPYC).", "Our DFT code, DD-RSH-CAM single point (32 atoms, 24 k-points): 87 s on 16 vCPUs (AMD EPYC).", "Our DFT code, DD-RSH-CAM's screened stand-in single point with band energies (32 atoms, 24 k-points, bands at 5 k-points): 2.0 min on 16 vCPUs (AMD EPYC).", "Its runs, timed or not, include those on the perfect crystal, and any on an element, but not those behind its hull of competing phases."]}}